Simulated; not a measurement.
{"film": "organosilicate glass (SiCOH) with two methyl groups to three Si", "guest": "Mo", "method": "Plane-wave PAW DFT in our DFT code, at Γ, in fixed periodic cells with one added atom of the guest. Many starts were proposed by a learned potential, and r²SCAN found every structure here, with a cutoff of 330 eV, coarse grids and a held total spin. Energies are single points at those structures, with a free spin and the program's search for lower electronic states, in r²SCAN, r²SCAN+rVV10 and PBEsol at 570 eV, and in HSE06 and DD-PBE0 at 510 eV. (The cutoffs are smooth, and the program's warnings quote their upper ends, 10% higher.) Another method may prefer another site, spin or path than r²SCAN's. DD-PBE0 is PBE0 with 1/ε∞ of exact exchange, here 0.48. A full shell with a wide gap was tested for a magnetic state only in r²SCAN. There is no spin–orbit coupling, and no thermal or zero-point term. A cell's highest filled and lowest empty Kohn–Sham levels are given where they lie at the guest, shifted for its images, which can put them outside the gap.", "cells": "The film is modelled by 5 periodic cells, with no surface, which were chosen from 12 for a low energy and a wide gap. Each was built from chosen groups, with no dangling bond, by Wooten, Winer and Weaire's bond switching on our own rough springs, at a chosen 1.45 g/cm³, so its chemistry is assumed, and a deposited film has more defects. The learned potential PET-MAD-S 1.6 then relaxed each, with or without a brief anneal, and kept whichever of 50 or more local disturbances lowered it, and r²SCAN+rVV10 relaxed it to zero stress. This record uses 4 of them.", "check_against_measurements": "We found no measured energy of solution or charge level to check these against. Ten ions' bonds in silica, two silicate glasses and As₂Se₃ were a mean of 3.7% from those in X-ray absorption, and mostly too long, which missed our mark of 3%. The measured ions have compensating charges nearby, which these lack, and six are in a glass of another composition.", "known_errors": "Cells scatter by a median 0.14 eV, and in 10 trials another seed's first search moved the stablest energy by a mean of 0.15 eV (each about 6% of a typical one), and at worst by 0.65 eV. In cells four times as large, 9 energies at charge +1 moved by a mean of 0.02 eV (about 1%), 16 at +2 by 0.10 eV (2%), and 10 at higher charges by 0.25 eV (5%), and at worst by 0.53 eV. About a tenth of charged sites have a potential that is centred away from the guest, and can be further off. VASP's r²SCAN, at the same structures, differed from 21 energies of solution by a mean of 0.04 eV (1.5%). A search twice as hard found a site over 0.1 eV lower for 16 of 81 charges, and ended that much higher for 3. Real films have rarer and deeper sites, and other defects, than a few small cells do, and their density may differ.", "film_alone": {"atoms_in_a_cell": {"Si": 27, "C": 18, "O": 45, "H": 54}, "density_g_per_cm3": 1.6, "r²SCAN_permittivity_at_Γ_as_a_median_of_three_cells": {"static": 3.08, "optical": 2.09}, "gap_at_Γ_eV": {"r²SCAN": 6.3, "r²SCAN+rVV10": 6.16, "PBEsol": 5.66, "HSE06": 7.13, "DD-PBE0": 9.95}}, "definitions": "An energy of solution is that of moving one atom from its own crystal (bcc Mo, relaxed in each semilocal method on a dense mesh), or from the vacuum, to the lowest site found in a cell. Any electrons go to or from the middle of that method's gap. A real contact sets another Fermi level, and each eV higher adds the charge × 1 eV, so a negative energy needn't mean that the metal dissolves. A charge is the whole cell's, and needn't be the guest's oxidation state. Its images are corrected by Kumagai and Oba's scheme. Charges from 0 to +2 were tried. A learned potential relaxed over 100 starts in a cell, in its voids and its bonds, and at each charge r²SCAN relaxed the lowest few and some others. The guest replaces no atom, so a slow reaction with the film could end lower. A charge has values only if r²SCAN leaves no loose electron, hole or spin in the film in at least half of the cells, though the film's own bonds may take up or give a pair of electrons. A level under 0 or over the gap lies in a band. Two of the film's atoms count as bonded up to 0.33 Å over their covalent radii's sum, unless both are Si, Ge, B or P and they share two or more N, O or C neighbours. A bond is listed as broken or made only if their distance also changes by over 0.5 Å, and a metal's contacts with metals, Si or Ge aren't listed.", "stablest_charge_at_mid-gap": {"r²SCAN": "+1", "r²SCAN+rVV10": "+1", "PBEsol": "+1", "HSE06": "+1", "DD-PBE0": "+1"}, "its_mean_energy_of_solution_eV": {"from_its_crystal": {"r²SCAN": 4.29, "r²SCAN+rVV10": 4.23, "PBEsol": 5.21}, "from_the_free_atom": {"r²SCAN": -1.33, "r²SCAN+rVV10": -1.75, "PBEsol": -1.91, "HSE06": -1.28, "DD-PBE0": -1.45}}, "references'_moments_μB": {"the_free_atom": 6.0}, "mean_charge_levels_over_the_valence_edge_eV": {"r²SCAN": {"+2/+1": 1.72, "+1/0": 3.61}, "r²SCAN+rVV10": {"+2/+1": 1.73, "+1/0": 3.64}, "PBEsol": {"+2/+1": 1.49, "+1/0": 3.33}, "HSE06": {"+2/+1": 2.56, "+1/0": 4.27}, "DD-PBE0": {"+2/+1": 4.47, "+1/0": 6.01}}, "methods_agree_on": {"the_stablest_charge": true, "the_sign_from_its_crystal": true, "the_sign_from_the_free_atom": true}, "by_charge": {"0": {"mean_from_its_crystal_eV": {"r²SCAN": 4.75, "r²SCAN+rVV10": 4.79, "PBEsol": 5.71}, "mean_from_the_free_atom_eV": {"r²SCAN": -0.87, "r²SCAN+rVV10": -1.2, "PBEsol": -1.4, "HSE06": -0.57, "DD-PBE0": -0.41}, "r²SCAN_lowest_sites": {"cell 1": {"from_its_crystal_eV": 4.72, "film's_bonds_changed": {"broken": {"C–H": 1}}, "neighbours_Å": "H 1.73, C 2.18, O 2.41, O 2.47", "guest's_Bader_charge_e": 1.01, "cell's_moment_μB": 4.0, "guest's_Hirshfeld_moment_μB": 3.54, "highest_filled_level": {"over_the_film's_valence_edge_eV": 3.34, "share_on_the_guest": 0.76}, "atoms_within_3.6_Å_of_the_guest_xyz": "H -0.72 -1.09 -1.14; C -1.77 1.26 0.15; O 0.28 1.45 1.90; O 2.23 -0.55 -0.90; H -1.73 1.93 -0.72; H -2.71 0.72 0.14; O 1.72 1.93 -1.37; Si -1.30 2.00 1.72; Si 2.23 0.56 -2.12; H 0.06 0.05 -3.17; H 0.03 -2.60 -2.22; H 1.16 -3.28 -0.13; Si 3.10 -1.77 -0.19; H -2.50 -2.55 0.47"}, "cell 2": {"from_its_crystal_eV": 4.74, "film's_bonds_changed": {"broken": {"C–H": 1}}, "neighbours_Å": "H 1.74, C 2.20, O 2.40, O 2.48", "guest's_Bader_charge_e": 1.02, "cell's_moment_μB": 4.0, "guest's_Hirshfeld_moment_μB": 3.55, "highest_filled_level": {"over_the_film's_valence_edge_eV": 3.4, "share_on_the_guest": 0.74}, "atoms_within_3.6_Å_of_the_guest_xyz": "H -1.33 -0.88 -0.70; C -0.89 0.74 1.87; O 1.60 1.40 1.10; O 1.62 -0.01 -1.88; H -0.82 -0.01 2.66; H -1.92 1.08 1.77; Si 0.35 2.03 2.02; O -0.18 1.82 -2.28; H 0.32 -2.06 -2.44; H -1.43 -2.23 1.94; Si 0.94 0.95 -3.05; Si 3.13 0.83 1.33; Si 3.14 -0.55 -1.45; H 2.36 -2.62 -0.38"}, "cell 3": {"from_its_crystal_eV": 4.72, "film's_bonds_changed": {"broken": {"C–H": 1}}, "neighbours_Å": "H 1.73, C 2.18, O 2.43, O 2.44", "guest's_Bader_charge_e": 1.01, "cell's_moment_μB": 4.0, "guest's_Hirshfeld_moment_μB": 3.6, "highest_filled_level": {"over_the_film's_valence_edge_eV": 3.19, "share_on_the_guest": 0.78}, "atoms_within_3.6_Å_of_the_guest_xyz": "H 0.50 1.24 1.10; C 2.02 -0.67 -0.47; O -2.31 0.70 -0.26; O -0.16 -2.10 -1.24; H 2.50 0.08 -1.10; H 2.66 -0.87 0.39; Si 1.50 -2.12 -1.39; H -1.06 0.63 2.83; O -2.66 -1.88 -0.63; H -0.66 3.08 1.23; H -0.69 3.30 -0.52; Si -3.26 -0.43 -1.04; Si -1.52 -2.98 -0.97; Si -2.75 2.22 0.25"}, "cell 4": {"from_its_crystal_eV": 4.81, "film's_bonds_changed": {"broken": {"C–H": 1}}, "neighbours_Å": "H 1.72, C 2.19, O 2.44, O 2.68", "guest's_Bader_charge_e": 1.01, "cell's_moment_μB": 4.0, "guest's_Hirshfeld_moment_μB": 3.58, "highest_filled_level": {"over_the_film's_valence_edge_eV": 3.3, "share_on_the_guest": 0.81}, "atoms_within_3.6_Å_of_the_guest_xyz": "H -1.16 -1.20 -0.41; C -1.55 1.52 -0.28; O 1.59 -1.85 -0.10; O 1.81 1.48 1.30; H -2.23 1.09 -1.02; H -2.11 1.59 0.66; H 1.49 0.59 -2.43; H -2.05 -1.04 2.07; O 3.13 0.25 -0.53; O 0.09 0.93 3.14; Si 3.09 -1.38 -0.66; Si -1.10 3.19 -0.84; Si 0.92 -3.38 -0.16; Si 3.14 1.60 0.35; O 0.49 3.51 -0.62; Si 1.21 2.01 2.73"}}}, "+1": {"mean_from_its_crystal_eV": {"r²SCAN": 4.29, "r²SCAN+rVV10": 4.23, "PBEsol": 5.21}, "mean_from_the_free_atom_eV": {"r²SCAN": -1.33, "r²SCAN+rVV10": -1.75, "PBEsol": -1.91, "HSE06": -1.28, "DD-PBE0": -1.45}, "r²SCAN_lowest_sites": {"cell 1": {"from_its_crystal_eV": 4.05, "charge_correction_in_that_eV": 0.49, "film's_bonds_changed": {"broken": {"C–H": 1}}, "neighbours_Å": "H 1.70, O 2.12, C 2.19, O 2.27, O 2.42, O 2.50", "guest's_Bader_charge_e": 1.51, "cell's_moment_μB": 3.0, "guest's_Hirshfeld_moment_μB": 2.62, "highest_filled_level": {"over_the_film's_valence_edge_eV": 1.14, "share_on_the_guest": 0.73}, "lowest_empty_level": {"over_the_film's_valence_edge_eV": 4.03, "share_on_the_guest": 0.67}, "atoms_within_3.6_Å_of_the_guest_xyz": "H -0.65 -1.39 0.73; O -0.39 1.13 1.75; C -1.97 0.89 -0.30; O 1.13 -0.95 -1.72; O 2.09 -1.07 0.58; O 0.82 1.58 -1.76; H -2.75 0.13 -0.41; H -2.03 1.58 -1.15; Si -1.96 1.66 1.35; Si 2.19 -1.92 -0.84; Si 1.18 0.33 -2.80; Si 0.65 1.06 3.05; O 2.10 0.66 2.47; Si 3.04 -0.49 1.81"}, "cell 2": {"from_its_crystal_eV": 4.46, "charge_correction_in_that_eV": 0.48, "film's_bonds_changed": "none", "neighbours_Å": "O 2.23, O 2.23", "guest's_Bader_charge_e": 0.87, "cell's_moment_μB": 5.0, "guest's_Hirshfeld_moment_μB": 4.47, "highest_filled_level": {"over_the_film's_valence_edge_eV": 1.34, "share_on_the_guest": 0.74}, "lowest_empty_level": {"over_the_film's_valence_edge_eV": 4.58, "share_on_the_guest": 0.48}, "atoms_within_3.6_Å_of_the_guest_xyz": "O 0.77 1.54 1.41; O -1.07 -1.14 -1.59; H 0.98 2.24 -1.60; H 0.25 -1.26 2.69; H -2.26 1.76 -0.89; Si -2.61 -0.49 -1.81; O 1.00 -2.69 -1.52; C 0.69 3.10 -0.98; Si 1.36 2.95 0.72; Si 0.62 1.17 3.07; H -0.40 3.19 -1.02; C -2.49 1.34 -1.87; C 0.98 -0.62 3.21; Si -0.40 -2.50 -2.30; H 3.33 -0.04 1.12; H 1.97 -0.83 2.81; H -1.74 1.68 -2.58; H -1.88 2.85 0.96"}, "cell 3": {"from_its_crystal_eV": 4.28, "charge_correction_in_that_eV": 0.49, "film's_bonds_changed": {"broken": {"C–H": 1}}, "neighbours_Å": "H 1.67, C 2.15, O 2.19, O 2.24, O 2.57", "guest's_Bader_charge_e": 1.47, "cell's_moment_μB": 3.0, "guest's_Hirshfeld_moment_μB": 2.65, "highest_filled_level": {"over_the_film's_valence_edge_eV": 1.03, "share_on_the_guest": 0.75}, "lowest_empty_level": {"over_the_film's_valence_edge_eV": 3.9, "share_on_the_guest": 0.68}, "atoms_within_3.6_Å_of_the_guest_xyz": "H -0.64 -0.57 -1.44; C 1.92 -0.93 -0.20; O 1.23 1.42 -1.14; O -0.84 -1.73 1.14; O -1.96 1.65 0.19; H 2.48 -0.78 0.73; H 1.91 -1.99 -0.46; Si 2.35 0.20 -1.54; O -0.12 0.08 2.85; Si -1.35 -0.93 2.48; O -2.63 -0.05 2.06; H -0.61 0.77 -3.25; Si -0.44 -3.38 0.96; O -0.70 3.03 -1.69; Si 0.91 2.93 -1.79; O 1.92 -0.31 -3.01"}, "cell 4": {"from_its_crystal_eV": 4.36, "charge_correction_in_that_eV": 0.49, "film's_bonds_changed": {"broken": {"C–H": 1}}, "neighbours_Å": "H 1.67, C 2.15, O 2.22, O 2.28, O 2.42", "guest's_Bader_charge_e": 1.42, "cell's_moment_μB": 3.0, "guest's_Hirshfeld_moment_μB": 2.69, "highest_filled_level": {"over_the_film's_valence_edge_eV": 1.03, "share_on_the_guest": 0.7}, "lowest_empty_level": {"over_the_film's_valence_edge_eV": 3.87, "share_on_the_guest": 0.69}, "atoms_within_3.6_Å_of_the_guest_xyz": "H 0.05 -0.31 1.64; C -2.07 0.35 0.45; O -0.15 2.15 0.54; O -0.11 -2.18 -0.65; O 1.33 -0.61 -1.93; H -2.62 0.36 -0.50; H -2.51 -0.38 1.13; Si -1.74 2.00 1.13; Si 0.51 -2.03 -2.20; Si -0.68 -3.35 0.40; O 0.14 -3.09 1.76; Si 0.94 3.40 0.54"}}}, "+2": {"mean_from_its_crystal_eV": {"r²SCAN": 5.72, "r²SCAN+rVV10": 5.58, "PBEsol": 6.56}, "mean_from_the_free_atom_eV": {"r²SCAN": 0.11, "r²SCAN+rVV10": -0.4, "PBEsol": -0.56, "HSE06": -0.27, "DD-PBE0": -0.94}, "r²SCAN_lowest_sites": {"cell 1": {"from_its_crystal_eV": 5.65, "charge_correction_in_that_eV": 1.97, "film's_bonds_changed": "none", "neighbours_Å": "O 2.12, O 2.16, O 2.19, O 2.26", "guest's_Bader_charge_e": 1.47, "cell's_moment_μB": 4.0, "guest's_Hirshfeld_moment_μB": 3.44, "highest_filled_level": {"over_the_film's_valence_edge_eV": -0.44, "share_on_the_guest": 0.69}, "lowest_empty_level": {"over_the_film's_valence_edge_eV": 2.43, "share_on_the_guest": 0.66}, "atoms_within_3.6_Å_of_the_guest_xyz": "O -0.98 1.34 1.33; O -1.71 -1.17 -0.61; O 0.55 -1.43 -1.57; O 1.42 1.11 1.35; H 0.34 2.20 -1.11; H -1.21 1.75 -1.91; Si -0.85 -2.35 -1.45; Si 0.26 1.79 2.36; H 0.27 -1.88 2.30; C -0.27 2.30 -2.01; O 3.00 -0.76 0.63; H -1.41 -1.32 2.53; Si -2.63 1.64 1.27; H 2.52 0.85 -2.14; O -3.26 0.19 1.00; Si 2.99 0.54 1.59; H 0.29 1.89 -2.85; Si -3.35 -0.96 -0.16; C -0.52 -1.69 3.03; Si 1.97 -1.53 -2.51"}, "cell 2": {"from_its_crystal_eV": 5.8, "charge_correction_in_that_eV": 2.03, "film's_bonds_changed": "none", "neighbours_Å": "O 2.17, O 2.18, O 2.21, O 2.25, O 2.77", "guest's_Bader_charge_e": 1.48, "cell's_moment_μB": 4.0, "guest's_Hirshfeld_moment_μB": 3.38, "highest_filled_level": {"over_the_film's_valence_edge_eV": -0.19, "share_on_the_guest": 0.76}, "lowest_empty_level": {"over_the_film's_valence_edge_eV": 2.54, "share_on_the_guest": 0.67}, "atoms_within_3.6_Å_of_the_guest_xyz": "O 1.36 0.81 -1.50; O -0.72 -0.82 1.89; O -1.75 1.31 -0.33; O 1.03 -1.93 0.51; O -0.25 2.36 1.44; Si 0.70 -1.71 2.14; O 2.65 0.78 0.71; O -0.64 -2.59 -1.40; O -0.25 -0.54 -2.99; Si -1.85 2.17 1.12; O -2.52 -0.78 -1.71; Si 2.71 1.52 -0.74; Si 0.80 -3.01 -0.78; Si 1.12 0.28 -3.07; Si -1.37 -1.62 -2.51; Si -3.06 0.62 -1.13; O 1.81 -0.70 2.70; O -2.49 1.11 2.17; Si -2.04 -0.31 2.82"}, "cell 3": {"from_its_crystal_eV": 5.89, "charge_correction_in_that_eV": 2.01, "film's_bonds_changed": "none", "neighbours_Å": "O 2.15, O 2.23, O 2.25, O 2.25", "guest's_Bader_charge_e": 1.47, "cell's_moment_μB": 4.0, "guest's_Hirshfeld_moment_μB": 3.48, "highest_filled_level": {"over_the_film's_valence_edge_eV": -1.05, "share_on_the_guest": 0.75}, "lowest_empty_level": {"over_the_film's_valence_edge_eV": 2.08, "share_on_the_guest": 0.68}, "atoms_within_3.6_Å_of_the_guest_xyz": "O -0.60 1.18 -1.69; O -1.68 0.74 1.26; O 1.36 -0.29 -1.77; O 0.05 -1.49 1.68; H 2.25 1.19 1.24; O -2.30 -1.63 0.53; Si 0.88 1.15 -2.52; Si -2.95 -0.13 0.58; Si -1.16 -2.58 1.19; O -3.02 0.47 -0.91; Si -2.26 1.31 -2.08; Si -1.25 1.53 2.71; Si 0.36 -1.01 3.30; O -0.34 0.43 3.47; O 1.76 2.35 -1.93; O -0.36 2.76 2.24; O -0.56 -3.53 0.07"}, "cell 4": {"from_its_crystal_eV": 5.56, "charge_correction_in_that_eV": 1.88, "film's_bonds_changed": "none", "neighbours_Å": "O 2.15, O 2.16, O 2.24, O 2.25", "guest's_Bader_charge_e": 1.49, "cell's_moment_μB": 4.0, "guest's_Hirshfeld_moment_μB": 3.45, "highest_filled_level": {"over_the_film's_valence_edge_eV": -0.6, "share_on_the_guest": 0.77}, "lowest_empty_level": {"over_the_film's_valence_edge_eV": 2.52, "share_on_the_guest": 0.76}, "atoms_within_3.6_Å_of_the_guest_xyz": "O -0.84 0.70 1.85; O 1.18 -1.05 -1.48; O -0.21 1.81 -1.29; O 0.73 -1.99 0.75; H 2.04 1.70 0.83; Si 1.92 -2.08 -0.40; C 1.96 1.40 1.88; H 2.34 0.38 1.99; O -2.09 -2.23 -0.61; Si 0.33 1.59 2.72; Si -1.02 1.36 -2.71; Si 0.45 -1.33 -2.97; O -0.21 0.10 -3.31; Si -2.44 0.25 2.28; O -2.57 -1.26 1.74; O -2.46 0.88 -2.21; O 3.23 -1.38 0.20; Si 0.46 3.38 -1.12"}}}}, "doubts": ["The cells are too small for a higher charge, which may be stabler."], "run_times": ["the guest's starting places, by geometry alone, 4 runs: 19 to 21 s each on 4 vCPUs (AMD EPYC).", "relaxations with a learned potential, and not DFT, 24 runs (145 atoms): 7 to 38 s each on one shared H100.", "relaxations at each charge, in r²SCAN at the searches' cutoff, in our DFT code, 4 runs (145 atoms): 202 to 230 s each on one H200.", "single points in r²SCAN, then r²SCAN+rVV10, then PBEsol, with the search for lower states, in our DFT code, 16 runs (144 to 145 atoms): 49 to 351 s each on 8 vCPUs (AMD EPYC).", "single points in HSE06, then DD-PBE0, with the search for lower states, in our DFT code, 16 runs (144 to 145 atoms): 18 to 61 s each on one H200.", "relaxations at each charge, in r²SCAN at the searches' cutoff, in our DFT code, 2 runs (145 atoms): 1,075 to 2,246 s each on 4 vCPUs (AMD EPYC).", "relaxations of the film with the guest taken out, in r²SCAN at the searches' cutoff, in our DFT code, 4 runs (144 atoms): 241 to 394 s each on 4 vCPUs (AMD EPYC).", "single points in r²SCAN, with the search for lower states, in our DFT code (144 atoms): 47 s on 8 vCPUs (AMD EPYC).", "the free atom in r²SCAN, in our DFT code (1 atoms): 24 s on 8 vCPUs (AMD EPYC).", "the free atom in r²SCAN+rVV10, in our DFT code (1 atoms): 32 s on 8 vCPUs (AMD EPYC).", "the free atom in PBEsol, in our DFT code (1 atoms): 15 s on 8 vCPUs (AMD EPYC).", "the free atom in HSE06, in our DFT code (1 atoms): 23 s on 8 vCPUs (AMD EPYC).", "the free atom in DD-PBE0, in our DFT code (1 atoms): 32 s on 8 vCPUs (AMD EPYC).", "the guest's own crystal, relaxed in r²SCAN, in our DFT code (1 atoms): 11 s on 8 vCPUs (AMD EPYC).", "the guest's own crystal, relaxed in r²SCAN+rVV10, in our DFT code (1 atoms): 14 s on 8 vCPUs (AMD EPYC).", "the guest's own crystal, relaxed in PBEsol, in our DFT code (1 atoms): 8 s on 8 vCPUs (AMD EPYC)."]}